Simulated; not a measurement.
{"formula": "MgTiO3", "space_group": "R-3", "property": "the band gap in LAK, TASK, mTASK or HLE17, semilocal stand-ins for a hybrid", "method": {"name": "a meta-GGA made for gaps, starting from the crystal as relaxed in r²SCAN", "program": "VASP 6.6.1", "settings": {"functional": "LAK"}, "run_in": "LAK", "in_general": "Each meta-GGA is self-consistent on the ground state's structure and magnetic order, without spin–orbit coupling. In our tests against measured gaps, mean errors for s–p semiconductors and wide-gap insulators were: TASK +0.1 and −0.5 eV, mTASK +0.4 and +0.5, LAK −0.2 and −2.4, HLE17 −0.3 and −1.7, and r²SCAN −0.6 and −2.5. All were low for oxides with empty d shells, and TASK averaged −0.7 in oxides and fluorides. VASP gives the levels, and our own scripts find the band edges. Any check in GPAW calls Libxc through a wrapper of our own for LAK and HLE17, and makes some of its PAW files afresh."}, "values": {"band_gap_in_LAK_in_eV": 4.2, "excess_of_the_least_direct_gap_over_the_band_gap_in_LAK_in_eV": 0.02}, "structure": {"cell": {"a": 5.054, "c": 13.879}, "sites": [["Mg", "6c", 0, 0, 0.1454], ["Ti", "6c", 0, 0, 0.356], ["O", "18f", 0.0177, 0.3717, 0.92]], "relaxed_in": "r²SCAN", "starting_structure": "a measured one from the Crystallography Open Database"}, "notes_on_the_results": {"notes": ["Band gap in LAK, by VASP, on the structure that r²SCAN gave: 4.20 eV, indirect, from a point near k = (0.43, −0.41, 0.33) to a point near k = (0.17, 0.33, 0.46). At their nearest, the two edges' k-points lie 0.24 Å⁻¹ apart. The least direct gap is 4.21 eV, at a point near k = (0.02, 0.43, 0.33). Here k is in the reciprocal axes of the conventional cell.", "Band gap in r²SCAN itself, by our DFT code in the ground state: 4.06 eV, indirect, from a point near k = (0.43, −0.41, 0.33) to a point near k = (0.17, 0.33, 0.46)."]}, "run_times": {"this_calculation": ["VASP, LAK ground state and band-edge search (10 atoms, 98 k-points): 2.5 min on 16 vCPUs (AMD EPYC)."]}}